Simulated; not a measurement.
{"formula": "AgInP2Se6", "space_group": "P-31c", "property": "point defect", "of": {"defect": "As on Se's site"}, "method": {"name": "r²SCAN+rVV10 supercell at one k-point, searched from several starting structures in PBEsol, corrected for its size, and set against HSE06's band edges", "program": "VASP 6.6.1, with our DFT code for the band edges and the permittivity, and pydefect 0.10.1 for the correction", "known_error": "Twenty-four acceptors' levels were 0.26 eV from measured ones on average, and mostly too deep; formation energies were 0.5 eV off for Schottky and Frenkel pairs, nearly all in halides, and a like calculation of neutral oxygen vacancies was 0.8 eV off."}, "notes": ["Charges from +1 to −3 were calculated, in a supercell of 60 atoms whose images lie 11.2 Å apart. There, at one mean-value k-point, away from Γ, VASP relaxed 18 defect structures with PBEsol, and then, with r²SCAN+rVV10, the best at each charge that the defect held. A relaxation stops, often at its first step in the second functional, once it is predicted to gain under 4 meV more in the first or 8 meV in the second, and that gain is counted. One that runs out of steps may have up to 50 meV left. The size correction (after Kumagai and Oba) uses a static permittivity of 6.7 to 16.1 by axis.", "The remaining notes are on the crystal's structure and ground state.", "r²SCAN+rVV10 puts Cu's and Ag's filled d levels too high, so such a compound's gap is typically 0.6 to 1.1 eV too narrow, and can close."], "caution": "Some of these results are doubtful; see the notes after them.", "values": {"host_band_gap_eV": 1.45, "stable_charges": [0, -1], "transition_levels": [{"charges": "0/-1", "above_valence_band_eV": 0.87, "below_conduction_band_eV": 0.57}], "formation_energy_with_fermi_level_at_valence_band_top_eV": {"+1": 1.04, "0": 0.91, "-1": 1.78, "-3": 5.66}, "formation_energy_with_fermi_level_in_mid_gap_eV": 0.91, "growth_for_these_energies": {"favours_the_defect": "most", "chemical_potentials_from_elements_at_0_K_eV": {"As": 0.0, "Se": -0.28}, "in_equilibrium_with": ["elemental As", "solid Ag₃P₁₁ from the Materials Project", "solid AgIn₃Se₅ (structure by analogy)", "solid AgInSe₂ from the Materials Project"]}, "unpaired_electrons": {"0": 1, "-1": 0}, "capture_of_a_carrier": {"charge_before": -1, "captures": "hole", "zero_phonon_line_eV": 0.87, "relaxation_energy_eV": 0.26, "mean_phonon_energy_meV": 26, "huang_rhys_factor": 10.1, "classical_barrier_to_nonradiative_capture_eV": 0.36, "emission_peak_if_radiative_eV": 0.61, "emission_width_at_300_K_eV": 0.28}}, "structure": {"cell": {"a": 6.492, "c": 13.416}, "sites": [["Ag", "2c", "1/3", "2/3", 0.25], ["In", "2a", 0, 0, 0.25], ["P", "4f", "1/3", "2/3", 0.6656], ["Se", "12i", 0.0159, 0.3373, 0.6183]], "relaxed_in": "r²SCAN+rVV10", "starting_structure": "a measured one from the Crystallography Open Database"}, "ground_state": {"method": "r²SCAN+rVV10", "program": "our DFT code", "energy_above_hull_meV_per_atom": 0, "magnetic_order": "none"}, "notes_on_the_results": {"notes": ["Aligned by the mean electrostatic potential, HSE06's valence-band top lies 0.35 eV below r²SCAN+rVV10's, and its conduction-band bottom 0.19 eV above r²SCAN+rVV10's, whose gap is 0.91 eV with the supercell's settings. Unless it is said below, a deep level stays put while those edges move, so its depth changes by that edge's shift.", "No positive state was found to be stable in the gap (though the crossing (+1/0) lies only 0.13 eV inside the valence band).", "At a charge of −1, it has 1 P at 2.23 Å, 1 In at 2.63 Å and 1 Ag at 2.71 Å, where Se had 1 P at 2.19 Å, 1 In at 2.78 Å and 1 Ag at 2.86 Å. At a charge of 0, with one unpaired electron and 56% of the atoms' spin on one As and one Ag, it has 1 P at 2.28 Å, 1 In at 2.69 Å and 1 Ag at 2.71 Å, where Se had 1 P at 2.19 Å, 1 In at 2.78 Å and 1 Ag at 2.86 Å.", "At a charge of +1 it or the atoms near it can rearrange, but the best such structure that was found misses being stable by 0.13 eV where it comes nearest: it has 1 P at 2.26 Å, 1 Se at 2.55 Å and 1 In at 2.74 Å, where Se had 1 P at 2.19 Å and 1 In at 2.78 Å, and lies 0.7 Å off the site.", "At a charge of −1 the defect can capture a hole from the valence-band top, which frees 0.87 eV. The atoms then move, by 4.2 amu^½ Å in mass-weighted distance, and give 0.26 eV to phonons, so the emission peaks at 0.61 eV. Of that relaxation, 0.08 eV is the correction for the cell's size, mostly for the ions' polarisation beyond it. The motion and its forces are only those within the cell. By the forces that set off that motion, the phonons' mean energy is 26 meV, and so the Huang–Rhys factor is 10. That makes the band 0.19 eV wide at half its height in the cold, and 0.28 eV at 300 K. The two states' parabolas cross 0.36 eV up, which is the classical barrier to capture without light. Any error in HSE06's gap passes into these energies. Stiff modes rule the phonons' mean energy, so the Huang–Rhys factor is a lower bound. In our tests in GaN, this method's emission peaks were 0.15 to 0.9 eV too low.", "At a charge of −3, where it isn't stable, the last carriers may be the band's own, which only so small a cell holds near the defect. Only the nearest neighbours are listed, so longer bonds may be left out."]}, "run_times": {"this_property": ["Our DFT code, r²SCAN single point, 2 runs (20 atoms): 15 s (32 k-points) and 25 s (108 k-points) on 4 vCPUs (AMD EPYC).", "Our DFT code, r²SCAN single point with band energies, 5 runs (20 atoms, 75 k-points): from 8 s (bands at 15 k-points) to 16 s (bands at 55 k-points) on 16 vCPUs (AMD EPYC), summing to 51 s.", "Our DFT code, HSE06 single point with band energies (20 atoms, 48 k-points, bands at 2 k-points): 2.8 min on 32 vCPUs (AMD EPYC).", "Our DFT code, HSE06 single point (20 atoms, 48 k-points): 3.5 min on 16 vCPUs (AMD EPYC).", "Our DFT code, r²SCAN single point with band energies (20 atoms, 48 k-points, bands at 4 k-points): 24 s on 4 vCPUs (AMD EPYC).", "Our DFT code, r²SCAN DFPT Γ-point phonons, permittivity and Born charges with their ground state (20 atoms, 75 k-points, further k-points of its own for the field's response): 3.4 min on 16 vCPUs (AMD EPYC).", "pydefect, finite-size charge corrections, 38 runs: 2 to 5 s each on 4 vCPUs (AMD EPYC), summing to 2.0 min.", "Its runs, timed or not, include those on the perfect crystal, and any on an element, but not those behind its hull of competing phases."]}}